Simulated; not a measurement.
{"formula": "AuGeSe3", "space_group": "C2/m", "property": "electric field gradients and quadrupole couplings", "method": {"name": "r²SCAN+rVV10", "program": "dft", "known_error": "These runs use's own PAW data, which differ from the ground state's."}, "notes": ["The gradients are for atoms at rest. Vzz is the tensor's principal value of largest size. A coupling is the size of eQVzz/h, for the isotope's tabulated quadrupole moment Q (Stone, IAEA, INDC(NDS)-0833, 2021). A site's number counts its element's sites in the structure's order.", "Spin–orbit coupling is left out, which can move the gradients at and beside Au. In our tests it moved some heavy elements' by next to nothing, and Bi's in Bi₂Se₃ by over half."], "caution": "Some of these results are doubtful; see the notes after them.", "structure": {"cell": {"a": 13.63, "b": 3.761, "c": 9.907, "beta": 96.22}, "sites": [["Au", "4i", 0.1151, 0, 0.4062], ["Ge", "4i", 0.425, 0, 0.2063], ["Se", "4i", 0.1356, 0, 0.93], ["Se", "4i", 0.3549, 0, 0.4193], ["Se", "4i", 0.3989, 0, 0.7682]], "relaxed_in": "r²SCAN+rVV10", "starting_structure": "a calculated one from the Alexandria database"}, "values": {"sites": {"Au": {"Vzz_1e21_V_per_m2": 26.7, "asymmetry": 0.21, "Vzz_axis": "along a", "isotope": "197Au", "quadrupole_coupling_size_MHz": 354, "highest_NQR_line_MHz": 178}, "Ge": {"Vzz_1e21_V_per_m2": -1.82, "asymmetry": 0.0, "isotope": "73Ge", "quadrupole_coupling_size_MHz": 8.64, "highest_NQR_line_MHz": 1.44}, "Se1": {"Vzz_1e21_V_per_m2": -44.1, "asymmetry": 0.33}, "Se2": {"Vzz_1e21_V_per_m2": -34.1, "asymmetry": 0.68}, "Se3": {"Vzz_1e21_V_per_m2": -17.3, "asymmetry": 0.51}}}, "ground_state": {"method": "r²SCAN+rVV10", "program": "dft", "energy_above_hull_meV_per_atom": 80, "magnetic_order": "none"}, "notes_on_the_results": {"notes": ["By Löwdin's projections in the DFT code, Au's d orbitals hold 9.58 electrons, and dxy + dx²−y² − (dxz + dyz)/2 − dz² is −0.24, with z along the axis of Vzz. These counts move charge from anions to cations, so they compare only between sites with like neighbours, and to about 0.03 electron. A positive imbalance makes Vzz more positive, but uneven p orbitals, which aren't counted, often outweigh it.", "The gradient at Au is less sure than the known error says. Those of linear gold(I) were 11 to 38% too small, and those of square-planar gold(III) up to 1.9 mm/s off, most of all where the measured one is near zero.", "At Ge, Se1, Se2 and Se3, a coarser mesh of k-points may change the gradient by up to a quarter, or by 0.04 × 10²¹ V/m² where it is small."]}, "run_times": {"this_property": ["r²SCAN+rVV10 single point with electric field gradients (10 atoms, 1,800 k-points): 1.7 min on 16 vCPUs (Intel Xeon).", "r²SCAN+rVV10 single point with electric field gradients on a coarser k-mesh as a check (10 atoms, 800 k-points): 33 s on 16 vCPUs (Intel Xeon).", "r²SCAN+rVV10 single point (10 atoms, 400 k-points): 24 s on 16 vCPUs (AMD EPYC).", "Together these used 42 vCPU-minutes."]}}